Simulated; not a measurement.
{"series": "Y on Si's site in different crystals, at a charge of +1, as a scatterer of heat", "what_changes": "the host, in order of its own conductivity", "about": "These values are gathered from the members' own records, and the series may have further members that aren't given here. A pair of members is compared in the methods that have both. The methods disagree on it if two put it in opposite orders, each by more than any stated margin, and it's otherwise too close to tell if one is within that margin. Signs are counted likewise. A percentage is null where the mean size is within the margin. Agreement between methods doesn't show that they're right.", "quantities": [{"quantity": "the thermal resistivity that 1e20 defects per cm³ add at 300 K, in m K/kW", "methods_and_checks": ["Each value is from VASP's force constants in that method, our T-matrix for one defect, and phono3py's Boltzmann equation, with our own sum over the three lowest branches. HSE06 and PBEsol take part of their force constants from r²SCAN, so the three aren't independent. Scattering by free carriers is left out, and for dopants that give them the measured added resistivity is typically four times r²SCAN's. For other impurities r²SCAN's is typically off by a factor of 1.6, either way. Both missed our pass mark of 1.5. Defects nearly always lower the conductivity, so the tally of signs says little here."], "members": [{"member": "ordered SiGe", "note": "It's rough in r²SCAN and HSE06, for a reason that its own record gives. In r²SCAN the guest has moved 0.9 Å off the site of the Si that it replaces, so it isn't a plain substitution.", "r²SCAN": 22.9, "HSE06": 22.3}, {"member": "Si", "note": "It's rough in r²SCAN and HSE06, for a reason that its own record gives. In r²SCAN the guest has moved 0.9 Å off the site of the Si that it replaces, so it isn't a plain substitution.", "r²SCAN": 13.6, "HSE06": 13.1}, {"member": "3C-SiC", "r²SCAN": 4.69}], "agreement": {"HSE06 against r²SCAN": {"on_each_member's_sign": {"agree": 2, "disagree": 0}, "on_each_pair's_order": {"agree": 1, "disagree": 0}, "mean_difference": -0.55, "mean_absolute_difference_as_percent_of_the_mean_size": 3.0, "mean_absolute_difference_in_changes_between_members_as_percent_of_their_mean_size": 1.1}}}, {"quantity": "the fall in the conductivity, as a mean over directions, at 300 K with 1e20 defects per cm³, in per cent", "methods_and_checks": ["Each value is from VASP's force constants in that method, our T-matrix for one defect, and phono3py's Boltzmann equation, with our own sum over the three lowest branches. HSE06 and PBEsol take part of their force constants from r²SCAN, so the three aren't independent. Scattering by free carriers is left out, and for dopants that give them the measured added resistivity is typically four times r²SCAN's. For other impurities r²SCAN's is typically off by a factor of 1.6, either way. Both missed our pass mark of 1.5. Defects nearly always lower the conductivity, so the tally of signs says little here."], "members": [{"member": "ordered SiGe", "note": "It's rough in r²SCAN and HSE06, for a reason that its own record gives. In r²SCAN the guest has moved 0.9 Å off the site of the Si that it replaces, so it isn't a plain substitution.", "r²SCAN": 74.5, "HSE06": 74.8}, {"member": "Si", "note": "It's rough in r²SCAN and HSE06, for a reason that its own record gives. In r²SCAN the guest has moved 0.9 Å off the site of the Si that it replaces, so it isn't a plain substitution.", "r²SCAN": 68.3, "HSE06": 68.8}, {"member": "3C-SiC", "r²SCAN": 69.1}], "agreement": {"margin": 1.0, "HSE06 against r²SCAN": {"on_each_member's_sign": {"agree": 2, "disagree": 0}, "on_each_pair's_order": {"agree": 1, "disagree": 0}, "mean_difference": 0.4, "mean_absolute_difference_as_percent_of_the_mean_size": 0.6, "mean_absolute_difference_in_changes_between_members_as_percent_of_their_mean_size": 3.2}}}, {"quantity": "the guest's mean stiffness against being moved alone, as a change in per cent from that of the atom that it replaces", "methods_and_checks": ["Each value is from VASP's force constants in that method, our T-matrix for one defect, and phono3py's Boltzmann equation, with our own sum over the three lowest branches. HSE06 and PBEsol take part of their force constants from r²SCAN, so the three aren't independent. Scattering by free carriers is left out, and for dopants that give them the measured added resistivity is typically four times r²SCAN's. For other impurities r²SCAN's is typically off by a factor of 1.6, either way. Both missed our pass mark of 1.5."], "members": [{"member": "ordered SiGe", "note": "It's rough in r²SCAN and HSE06, for a reason that its own record gives. In r²SCAN the guest has moved 0.9 Å off the site of the Si that it replaces, so it isn't a plain substitution.", "r²SCAN": -36.0, "HSE06": -39.0}, {"member": "Si", "note": "It's rough in r²SCAN and HSE06, for a reason that its own record gives. In r²SCAN the guest has moved 0.9 Å off the site of the Si that it replaces, so it isn't a plain substitution.", "r²SCAN": -39.0, "HSE06": -41.0}, {"member": "3C-SiC", "r²SCAN": -35.0}], "agreement": {"margin": 2.0, "HSE06 against r²SCAN": {"on_each_member's_sign": {"agree": 2, "disagree": 0}, "on_each_pair's_order": {"agree": 0, "disagree": 0, "too_close_to_tell": 1}, "mean_difference": -2.5, "mean_absolute_difference_as_percent_of_the_mean_size": 6.7, "mean_absolute_difference_in_changes_between_members_as_percent_of_their_mean_size": 33.3}}}]}